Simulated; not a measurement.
{"formula": "Mg2Pd8P", "space_group": "P4/mmm", "property": "Bader charges", "method": {"name": "r²SCAN, with Bader's analysis of the density", "program": "our DFT code", "known_error": "In our tests on over 100 crystals, our DFT code's and VASP's mean charges of an element differed by 0.01 e in the median, and by about 0.3 e at most, in perchlorates, where our DFT code's match a calculation with all the electrons."}, "notes": ["Sites are numbered by element in the order of the structure's list, and are given only where an element's atoms differ by 0.05 e or more.", "A Bader charge is not an oxidation state: in a salt it's usually smaller, and in an alloy it also counts how the atoms share the space.", "Our own script averages the atoms' charges, and gives any maximum of the density on a bond between two like atoms of a non-metal or metalloid to those atoms.", "Electrons between the atoms, as in an electride, count as an atom's unless the density has a maximum there."], "structure": {"cell": {"a": 3.912, "c": 10.877}, "sites": [["Mg", "2g", 0, 0, 0.3155], ["Pd", "2e", 0, 0.5, 0.5], ["Pd", "2h", 0.5, 0.5, 0.3166], ["Pd", "4i", 0, 0.5, 0.1288], ["P", "1c", 0.5, 0.5, 0]], "relaxed_in": "r²SCAN", "starting_structure": "a calculated one, made by putting other elements into a structure from the Materials Project or the Crystallography Open Database and relaxing it with the learned potential PET-OMat"}, "values": {"mean_charges_e": {"Mg": 1.62, "Pd": -0.42, "P": 0.09}, "charges_of_unlike_sites_e": {"Pd1": -0.54, "Pd2": -0.6, "Pd3": -0.26}, "mean_basin_volumes_Å3": {"Mg": 5.4, "Pd": 17.9, "P": 12.1}}, "ground_state": {"method": "r²SCAN", "program": "our DFT code", "energy_above_hull_meV_per_atom": 6, "magnetic_order": "none"}, "run_times": {"this_property": ["Our DFT code, r²SCAN single point with Bader charges (11 atoms, 486 k-points): 33 s on 4 vCPUs (AMD EPYC)."]}}